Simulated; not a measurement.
{"formula": "Ti6Co5Pt", "space_group": "Immm", "property": "orbital make-up of the electronic states", "method": {"name": "r²SCAN, with Löwdin's projections of the states", "program": "our DFT code", "known_error": "In our tests on 61 crystals, our DFT code and VASP agreed within 0.05 eV on a centre and 1 point on a share nine times in ten, but another choice of orbitals often changes a share by 10 to 60% of itself, and typically moves a centre by 0.1 eV, or by 0.3 for an early metal's d and 0.7 for a metal's p."}, "notes": ["Our DFT code projects the states on free atoms' orbitals, made orthogonal by Löwdin's method, and our own script averages over energy, so counts and shares are approximate.", "A shell's centre is the mean energy of the middle 80% of its filled states, over all its element's atoms, and its marks are the means around their 10% and 90% points. Its count includes its share of the bonds, so a formally empty shell has one too.", "Energies are from the Fermi level, and states are counted down to −12 eV, or −17 for Ti 3d. A shell may have gaps between its marks, so its centre is a mean and needn't be a level. Weight in a distant band can pull a mark far out, and the centre too.", "Densities of states are of both spins, and are converged to about 5%, except beside narrow peaks and in dips. Those at the Fermi level are averaged over about 0.1 eV, so beside a steep edge they take in its tail.", "The rest of the states lies in shells that aren't named, such as most elements' outer s, or in no orbital, as between the atoms. Most metals' empty p shells aren't projected on, so their neighbours' counts and shares take in part of that weight.", "These states are calculated without spin–orbit coupling, which would split Pt 5d.", "The remaining notes are on the crystal's structure and ground state.", "r²SCAN puts the magnetic metals Cr, Fe and Co too low in energy beside many of their compounds, so one that has been made can seem unstable, most of all where that element is among its competing phases.", "r²SCAN can give a metal moments that are too large, or that the real one lacks, and can choose the wrong order."], "structure": {"cell": {"a": 4.27, "b": 6.058, "c": 12.805}, "sites": [["Ti", "4g", 0, 0.2387, 0], ["Ti", "8l", 0, 0.2556, 0.3288], ["Co", "2b", 0, 0.5, 0.5], ["Co", "4i", 0, 0, 0.1656], ["Co", "4j", 0.5, 0, 0.335], ["Pt", "2c", 0.5, 0.5, 0]], "relaxed_in": "r²SCAN", "starting_structure": "a calculated one from the Alexandria database"}, "values": {"filled_shells": {"Ti 3d": {"electrons_per_atom": 2.9, "centre_eV": -2.34, "lower_mark_eV": -4.7, "upper_mark_eV": -0.4}, "Co 3d": {"electrons_per_atom": 7.8, "centre_eV": -2.7, "lower_mark_eV": -4.1, "upper_mark_eV": -1.5}, "Pt 5d": {"electrons_per_atom": 8.8, "centre_eV": -4.9, "lower_mark_eV": -5.6, "upper_mark_eV": -3.0}}, "states_at_the_fermi_level_per_eV_per_atom": 0.68, "mean_states_per_eV_per_atom_in_ranges_from_the_fermi_level": {"−1.5 to 0 eV": 0.61, "−0.3 to 0 eV": 0.59, "0 to 0.3 eV": 0.89, "0 to 1.5 eV": 1.42}, "shares_at_the_fermi_level_percent": {"Ti 3d": 72, "Co 3d": 13, "Pt 5d": 2, "the rest": 12}, "states_at_the_fermi_level_per_eV_per_atom_of_its_element": {"Ti 3d": 0.99, "Co 3d": 0.22, "Pt 5d": 0.17}}, "ground_state": {"method": "r²SCAN", "program": "our DFT code", "energy_above_hull_meV_per_atom": 13, "magnetic_order": "ferromagnetic"}, "notes_on_the_results": {"notes": ["Within 1.5 eV of the Fermi level the density of states, per eV and atom and averaged over about 0.1 eV, is highest (2.58) at +1.25 eV. Within 1.5 eV of the Fermi level it is lowest (0.42) at −0.80 eV."]}, "run_times": {"this_property": ["Our DFT code, r²SCAN single point with density of states (12 atoms, 9×9×9 k-mesh, 16×16×16 k-mesh for the density of states, spin-polarised): 3.1 min on 16 vCPUs (Intel Xeon)."]}}